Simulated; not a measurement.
{"material": "amorphous SiO₂/largely crystalline HfO₂ with an oxide layer of 75% Be and 25% Ce", "family": "dipole layers between amorphous silica and largely crystalline hafnia", "design": {"dopant": "Be", "codopant": "Ce", "share": 25}, "added_cations_1e14_per_cm2": {"Be": 5.44, "Ce": 1.81}, "method": "Learned potentials made this structure. NEP89 quenched the two films, and PET-MAD relaxed them, and then, with every mass set to 25 u, melted the middle of the stack at 5000 K, held it at 3200 K for 4.5 ps, cooled it to 1400 K in 9 ps and then to 100 K, and relaxed it. r²SCAN at 500 eV (PAW, Γ point, dipole correction) then relaxed it for up to 12 steps, towards 0.12 eV/Å. Atoms tagged 0 stayed where the potentials put them, and those tagged 2 moved as one body. The undoped stacks' and crystalline oxides' values were calculated beforehand in the DFT code, with the same PAW files. A threshold shift is the vacuum step of a blank, which is the same stack with a layer of HfO₂, less this stack's.", "check_against_measurements": "This method missed its check: for six elements, differences between mean shifts were 0.32 V off, where 0.25 was allowed and predicting no change gives 0.44. That supports a large change's direction, and not its size. The other quantities are unchecked. No measured shift was compared for Be. No measured shift was compared for Ce.", "limits": "There is no silicon channel, gate metal or fixed charge, and the layer was put at the interface by hand. The potentials have no explicit long-range electrostatics. PET-MAD's energies favour large dipoles more than r²SCAN's do, so it probably exaggerates differences between layers. The slab's free faces can set its gap. The melt's height is fixed by an assumed volume for each oxide, which the added thickness mostly repeats.", "note": "This is one small glass. Its step scatters from glass to glass by 0.6 to 1.2 V, depending on the layer, so only the mean of many is a prediction. A state's shares are as the DFT code divides it among the atoms, and another division would give other shares.", "zero_of_the_shifts": "The blank only adds HfO₂ to HfO₂, which should shift nothing, yet its vacuum step lies 0.26 ± 0.05 V from that of the stack with no layer, for an unknown cause. So the zero of these shifts is unsure by about that much, and those from the blank were mostly more negative than the measured ones. This layer's mean shift is negative from the blank and positive from the stack with no layer, so the calculation doesn't show which way it moves a threshold.", "threshold_shift_of_all_cells_V": {"mean": -0.1, "standard_error": 0.067, "cells": 124, "mean_from_the_stack_with_no_layer": 0.153}, "r2SCAN": {"vacuum_step_hafnia_less_silica_eV": -2.063, "slab_gap_eV": 1.353, "highest_filled_state_shares": {"Si": 0.04, "O": 0.94, "Hf": 0.0, "Be": 0.02, "Ce": 0.0}, "lowest_empty_state_shares": {"Si": 0.0, "O": 0.04, "Hf": 0.0, "Be": 0.0, "Ce": 0.96}, "threshold_shift_V": 0.67, "largest_force_left_eV_per_angstrom": 0.066, "dopants": {"Be": {"effective_coordination_number": 3.21, "oxygen_bond_angstrom": 1.582, "share_of_its_oxygens_on_Si": 0.38, "share_of_its_oxygens_on_Hf": 0.69}, "Ce": {"effective_coordination_number": 5.45, "oxygen_bond_angstrom": 2.256, "share_of_its_oxygens_on_Si": 0.4, "share_of_its_oxygens_on_Hf": 0.8}}, "Si_O_Si_bridges": 42, "oxygens_on_one_Si": 12, "O_O_bonds": 0}, "structure_from_the_learned_potentials": {"cell_angstrom": [10.5, 10.5, 28.0], "elements": "Si O O O O O O O O O Si Si O Si O O O O O Si O O Si Si Si O O Si O O O O O Si Si Si Si O O O Si O Si O O Si O Si O O O O O O O Si Si O O Si O Si Si O O Si O O O O O Si Hf Hf O Hf Hf O O O Hf O Hf O O O O O O O O O O O Hf Hf O O O O O O O O O O O Hf O O O Hf O Hf Hf O Hf O O Hf O Hf Hf O O Hf O O Hf O O Hf Hf O Hf O O O Hf O Hf O O Hf Be Be O Ce O O O O O Be Be Be Be O O Ce O O", "tags": "010010000000111110100001100110100011110101010110101010110010011000011110111212122212222222211122112221121221121212111212122211122111212111121221111111111111111111", "positions_angstrom": [[1.001, 0.464, 6.366], [0.812, 9.563, 10.279], [0.733, 9.462, 5.739], [10.414, 1.648, 6.024], [3.091, 4.806, 14.244], [9.079, 9.995, 8.703], [3.467, 5.588, 7.578], [7.79, 6.24, 5.378], [2.524, 7.428, 5.753], [0.857, 7.606, 7.691], [3.625, 1.691, 6.83], [9.263, 5.832, 5.961], [4.011, 2.611, 15.044], [5.94, 9.588, 11.424], [1.058, 0.209, 12.868], [8.192, 4.031, 12.407], [5.209, 4.69, 16.824], [1.061, 4.887, 7.928], [3.186, 7.231, 14.238], [0.24, 6.236, 8.321], [2.949, 3.075, 7.316], [9.174, 3.035, 8.057], [0.988, 7.881, 6.088], [8.076, 5.283, 11.413], [3.643, 2.948, 10.809], [4.939, 6.402, 5.43], [7.831, 2.153, 6.0], [1.254, 1.817, 12.507], [0.407, 6.428, 9.921], [4.55, 7.909, 7.51], [4.764, 2.104, 9.981], [6.599, 3.22, 8.057], [0.977, 0.293, 7.972], [2.572, 4.368, 8.19], [9.248, 1.724, 11.149], [0.066, 10.479, 9.248], [0.353, 6.682, 11.553], [7.274, 9.172, 10.589], [10.41, 6.859, 5.368], [6.689, 6.013, 11.785], [3.802, 6.824, 6.545], [7.982, 2.35, 10.314], [9.294, 2.764, 6.434], [8.022, 4.811, 9.841], [5.089, 1.95, 6.162], [5.354, 6.777, 11.371], [2.989, 4.039, 9.753], [7.906, 3.385, 9.035], [2.403, 2.041, 11.4], [3.947, 0.714, 8.063], [6.129, 0.118, 12.659], [9.305, 6.053, 7.585], [10.292, 1.387, 9.972], [6.349, 5.993, 7.54], [1.499, 5.775, 12.335], [8.251, 3.759, 14.007], [7.565, 9.588, 9.034], [6.233, 4.165, 5.603], [0.548, 8.089, 12.253], [6.339, 5.727, 5.933], [6.504, 0.295, 8.808], [4.988, 0.672, 9.278], [2.896, 6.026, 13.144], [2.498, 0.951, 5.918], [7.126, 8.416, 8.015], [6.422, 2.822, 6.471], [9.533, 4.225, 5.708], [10.318, 2.525, 12.134], [5.454, 7.076, 9.784], [4.493, 3.324, 12.14], [4.023, 6.088, 11.946], [5.906, 7.376, 8.245], [1.609, 3.07, 18.36], [8.68, 3.396, 18.518], [1.551, 10.407, 15.768], [8.701, 7.113, 22.203], [4.992, 8.258, 18.475], [1.697, 8.367, 20.619], [3.288, 9.326, 19.028], [1.7, 0.392, 20.814], [3.45, 9.779, 21.102], [5.199, 8.367, 20.621], [10.157, 5.834, 16.488], [10.453, 5.963, 22.627], [3.45, 3.156, 22.574], [8.7, 5.64, 20.817], [10.45, 8.403, 22.576], [5.198, 3.117, 20.617], [6.946, 3.155, 22.573], [6.949, 8.406, 22.578], [3.451, 0.716, 22.627], [1.607, 5.845, 16.349], [7.49, 8.764, 14.115], [7.082, 4.622, 14.696], [3.45, 4.528, 21.102], [10.45, 9.778, 21.105], [3.401, 3.941, 18.904], [8.79, 6.835, 15.439], [10.45, 3.155, 22.572], [6.949, 0.716, 22.632], [1.7, 3.118, 20.618], [3.853, 6.907, 17.747], [0.049, 4.327, 18.933], [3.45, 5.965, 22.63], [10.005, 1.177, 15.036], [8.699, 8.367, 20.621], [5.202, 0.392, 20.813], [0.126, 0.308, 17.17], [2.09, 3.05, 16.375], [5.199, 5.642, 20.814], [9.716, 3.906, 14.726], [6.949, 9.778, 21.107], [1.518, 2.56, 13.954], [1.701, 7.112, 22.201], [5.281, 3.364, 18.357], [8.559, 4.705, 17.044], [6.615, 0.358, 17.316], [8.699, 0.391, 20.818], [9.84, 9.313, 14.546], [5.2, 1.863, 22.201], [6.97, 7.254, 17.897], [8.7, 1.864, 22.202], [5.199, 7.113, 22.203], [6.948, 5.966, 22.627], [1.954, 1.115, 18.012], [3.179, 1.143, 16.247], [6.81, 9.617, 19.006], [10.45, 0.716, 22.628], [1.701, 1.865, 22.201], [9.938, 7.078, 17.954], [0.291, 9.538, 18.854], [3.565, 6.044, 15.975], [6.948, 4.529, 21.102], [7.177, 2.119, 18.062], [10.451, 4.529, 21.102], [10.094, 2.079, 17.848], [6.901, 4.418, 19.054], [4.789, 1.548, 17.502], [8.57, 8.352, 18.475], [1.702, 5.643, 20.811], [8.348, 0.189, 14.009], [3.446, 8.406, 22.573], [8.699, 3.117, 20.619], [6.889, 5.8, 16.294], [1.773, 8.98, 19.161], [0.804, 9.478, 11.78], [7.685, 2.229, 14.01], [5.399, 2.051, 13.644], [5.366, 8.236, 12.15], [5.482, 6.952, 15.456], [8.769, 0.502, 12.084], [5.143, 9.442, 16.888], [9.315, 6.214, 11.832], [0.06, 2.602, 14.668], [0.556, 10.349, 14.463], [2.615, 3.405, 14.8], [8.826, 8.143, 14.618], [6.716, 0.398, 15.344], [4.736, 10.056, 10.435], [5.325, 8.967, 14.57], [8.668, 9.969, 17.242], [4.078, 0.165, 14.608]]}, "structure_after_r2SCAN": {"cell_angstrom": [10.5, 10.5, 28.0], "elements": "Si O O O O O O O O O Si Si O Si O O O O O Si O O Si Si Si O O Si O O O O O Si Si Si Si O O O Si O Si O O Si O Si O O O O O O O Si Si O O Si O Si Si O O Si O O O O O Si Hf Hf O Hf Hf O O O Hf O Hf O O O O O O O O O O O Hf Hf O O O O O O O O O O O Hf O O O Hf O Hf Hf O Hf O O Hf O Hf Hf O O Hf O O Hf O O Hf Hf O Hf O O O Hf O Hf O O Hf Be Be O Ce O O O O O Be Be Be Be O O Ce O O", "tags": "010010000000111110100001100110100011110101010110101010110010011000011110111212122212222222211122112221121221121212111212122211122111212111121221111111111111111111", "positions_angstrom": [[1.001, 0.464, 6.366], [0.823, 9.532, 10.242], [0.733, 9.462, 5.739], [10.414, 1.648, 6.024], [2.898, 4.81, 14.115], [9.079, 9.995, 8.703], [3.467, 5.588, 7.578], [7.79, 6.24, 5.378], [2.524, 7.428, 5.753], [0.857, 7.606, 7.691], [3.625, 1.691, 6.83], [9.263, 5.832, 5.961], [3.87, 2.634, 14.951], [5.882, 9.524, 11.358], [0.972, 0.158, 12.797], [8.235, 4.117, 12.353], [4.902, 4.734, 16.622], [1.061, 4.887, 7.928], [2.922, 7.251, 14.1], [0.24, 6.236, 8.321], [2.949, 3.075, 7.316], [9.174, 3.035, 8.057], [0.988, 7.881, 6.088], [7.948, 5.335, 11.36], [3.584, 2.924, 10.785], [4.939, 6.402, 5.43], [7.831, 2.153, 6.0], [1.186, 1.756, 12.45], [0.322, 6.433, 9.911], [4.55, 7.909, 7.51], [4.746, 2.043, 10.054], [6.599, 3.22, 8.057], [0.977, 0.293, 7.972], [2.572, 4.368, 8.19], [9.205, 1.689, 11.121], [0.068, 10.462, 9.236], [0.183, 6.707, 11.517], [7.243, 9.121, 10.571], [10.41, 6.859, 5.368], [6.476, 5.87, 11.765], [3.802, 6.824, 6.545], [7.957, 2.352, 10.309], [9.294, 2.764, 6.434], [7.965, 4.826, 9.808], [5.089, 1.95, 6.162], [5.203, 6.726, 11.321], [2.956, 4.013, 9.744], [7.906, 3.385, 9.035], [2.368, 1.985, 11.38], [3.947, 0.714, 8.063], [6.045, 0.097, 12.556], [9.305, 6.053, 7.585], [10.289, 1.364, 9.98], [6.349, 5.993, 7.54], [1.253, 5.706, 12.289], [8.101, 3.768, 13.92], [7.565, 9.588, 9.034], [6.233, 4.165, 5.603], [0.497, 8.079, 12.238], [6.339, 5.727, 5.933], [6.504, 0.295, 8.808], [4.98, 0.648, 9.27], [2.671, 6.026, 13.024], [2.498, 0.951, 5.918], [7.126, 8.416, 8.015], [6.422, 2.822, 6.471], [9.533, 4.225, 5.708], [10.249, 2.485, 12.131], [5.412, 7.054, 9.76], [4.375, 3.406, 12.107], [3.798, 6.131, 11.826], [5.906, 7.376, 8.245], [1.284, 3.122, 18.155], [8.346, 3.423, 18.302], [1.325, 10.353, 15.633], [8.342, 7.174, 21.974], [4.65, 8.335, 18.262], [1.338, 8.428, 20.39], [2.927, 9.378, 18.792], [1.341, 0.454, 20.584], [3.091, 9.84, 20.873], [4.84, 8.428, 20.392], [9.882, 5.837, 16.389], [10.094, 6.024, 22.397], [3.091, 3.217, 22.344], [8.341, 5.702, 20.588], [10.091, 8.464, 22.346], [4.839, 3.178, 20.388], [6.587, 3.216, 22.344], [6.59, 8.467, 22.349], [3.092, 0.777, 22.398], [1.33, 5.839, 16.218], [7.246, 8.791, 14.095], [6.862, 4.579, 14.555], [3.091, 4.589, 20.873], [10.091, 9.839, 20.876], [3.064, 4.018, 18.705], [8.556, 6.807, 15.259], [10.092, 3.216, 22.342], [6.59, 0.777, 22.403], [1.341, 3.179, 20.388], [3.562, 6.937, 17.59], [-0.286, 4.407, 18.68], [3.092, 6.026, 22.4], [9.816, 1.174, 14.892], [8.34, 8.428, 20.392], [4.843, 0.453, 20.584], [-0.177, 0.358, 16.941], [1.909, 3.111, 16.226], [4.84, 5.703, 20.585], [9.543, 3.88, 14.696], [6.59, 9.839, 20.878], [1.417, 2.484, 13.908], [1.342, 7.174, 21.972], [4.936, 3.41, 18.157], [8.224, 4.761, 16.887], [6.29, 0.421, 17.122], [8.34, 0.452, 20.589], [9.63, 9.293, 14.431], [4.842, 1.924, 21.972], [6.654, 7.328, 17.669], [8.341, 1.925, 21.973], [4.84, 7.174, 21.974], [6.589, 6.028, 22.398], [1.622, 1.17, 17.806], [2.91, 1.155, 16.07], [6.464, 9.685, 18.788], [10.092, 0.777, 22.398], [1.342, 1.926, 21.971], [9.626, 7.15, 17.79], [-0.069, 9.598, 18.643], [3.277, 6.057, 15.836], [6.589, 4.59, 20.873], [6.834, 2.196, 17.799], [10.092, 4.59, 20.872], [9.772, 2.13, 17.637], [6.55, 4.464, 18.837], [4.454, 1.561, 17.381], [8.248, 8.425, 18.245], [1.344, 5.704, 20.581], [8.129, 0.182, 13.9], [3.087, 8.468, 22.343], [8.34, 3.178, 20.389], [6.596, 5.83, 16.102], [1.412, 9.04, 18.938], [0.775, 9.444, 11.733], [7.547, 2.234, 13.829], [5.246, 2.055, 13.541], [5.288, 8.186, 12.095], [5.198, 6.988, 15.269], [8.7, 0.451, 12.012], [4.788, 9.522, 16.664], [9.083, 6.42, 11.722], [-0.103, 2.591, 14.521], [0.374, 10.276, 14.323], [2.477, 3.417, 14.69], [8.596, 8.142, 14.502], [6.404, 0.506, 15.156], [4.69, 9.97, 10.353], [5.034, 8.991, 14.412], [8.331, 10.042, 17.008], [3.815, 0.23, 14.368]]}, "run_times": ["melt and quench of 2 cells with the learned potential PET-MAD, 64 runs (162 atoms): 1,854 to 4,591 s each on 4 vCPUs (AMD EPYC, Intel Xeon).", "r²SCAN relaxation, 128 runs (162 atoms): 320 to 6,192 s each on 16 vCPUs (AMD EPYC, Intel Xeon).", "HSE06 single point, 4 runs (162 atoms): 455 to 1,738 s each on 16 vCPUs (AMD EPYC, Intel Xeon)."]}